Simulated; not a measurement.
{"formula": "LaF3", "space_group": "P6_3cm", "property": "Bader charges", "method": {"name": "r²SCAN, with Bader's analysis of the density", "program": "our DFT code", "known_error": "In our tests on over 100 crystals, our DFT code's and VASP's mean charges of an element differed by 0.01 e in the median, and by about 0.3 e at most, in perchlorates, where our DFT code's match a calculation with all the electrons."}, "notes": ["A Bader charge is not an oxidation state: in a salt it's usually smaller, and in an alloy it also counts how the atoms share the space.", "Our own script averages the atoms' charges, and gives any maximum of the density on a bond between two like atoms of a non-metal or metalloid to those atoms.", "The remaining notes are on the crystal's structure and ground state.", "The gap of a halide in r²SCAN is typically 25 to 35% too narrow, by our tests."], "values": {"mean_charges_e": {"La": 2.41, "F": -0.8}, "mean_basin_volumes_Å3": {"La": 16.9, "F": 12.6}}, "structure": {"cell": {"a": 7.179, "c": 7.348}, "sites": [["La", "6c", 0.3267, 0, 0], ["F", "2a", 0, 0, 0.0716], ["F", "4b", "1/3", "2/3", 0.4537], ["F", "6c", 0.2802, 0, 0.3312], ["F", "6c", 0.3755, 0, 0.6686]], "relaxed_in": "r²SCAN", "starting_structure": "a calculated one from the Materials Project"}, "ground_state": {"method": "r²SCAN", "program": "our DFT code", "energy_above_hull_meV_per_atom": 0, "magnetic_order": "none"}, "run_times": {"this_property": ["Our DFT code, r²SCAN single point with Bader charges (24 atoms, 135 k-points): 36 s on 4 vCPUs (AMD EPYC)."]}}